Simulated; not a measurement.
{"formula": "La3PtGe3", "space_group": "C2/m", "property": "electric field gradients and quadrupole couplings", "method": {"name": "r²SCAN", "program": "dft", "known_error": "These runs use the DFT code's usual PAW data, as the ground state did."}, "notes": ["The gradients are for atoms at rest. Vzz is the tensor's principal value of largest size. A coupling is the size of eQVzz/h, for the isotope's tabulated quadrupole moment Q (Stone, IAEA, INDC(NDS)-0833, 2021). A site's number counts its element's sites in the structure's order.", "Spin–orbit coupling is left out, which can move the gradients at and beside Pt. In our tests it moved some heavy elements' by next to nothing, and Bi's in Bi₂Se₃ by over half.", "We haven't compared a gradient at Pt with measurement, so the known error doesn't cover it.", "The gradients are those of the magnetic state, whose order, uneven filling of the orbitals or slight distortion can give a site a gradient or an asymmetry that the structure's symmetry forbids. Where it makes a site's atoms differ, the largest is given. An NQR line leaves out the hyperfine field of that order, which would split it.", "The remaining notes are on the crystal's structure and ground state.", "r²SCAN can give a metal moments that are too large, or that the real one lacks, and can choose the wrong order."], "caution": "The crystal's structure or ground state is in some doubt; see the notes after the results.", "values": {"sites": {"La1": {"Vzz_1e21_V_per_m2": -5.29, "asymmetry": 0.03, "isotope": "139La", "quadrupole_coupling_size_MHz": 26.4, "highest_NQR_line_MHz": 5.65}, "La2": {"Vzz_1e21_V_per_m2": 3.52, "asymmetry": 0.61, "isotope": "139La", "quadrupole_coupling_size_MHz": 17.5, "highest_NQR_line_MHz": 3.6}, "La3": {"Vzz_1e21_V_per_m2": -6.83, "asymmetry": 0.46, "isotope": "139La", "quadrupole_coupling_size_MHz": 34.0, "highest_NQR_line_MHz": 7.13}, "Pt": {"Vzz_1e21_V_per_m2": 43.0, "asymmetry": 0.19, "Vzz_axis": "at 85° to its shortest bond (to Ge)"}, "Ge1": {"Vzz_1e21_V_per_m2": 5.98, "asymmetry": 0.53, "isotope": "73Ge", "quadrupole_coupling_size_MHz": 28.3, "highest_NQR_line_MHz": 4.62}, "Ge2": {"Vzz_1e21_V_per_m2": -10.3, "asymmetry": 0.74, "isotope": "73Ge", "quadrupole_coupling_size_MHz": 48.8, "highest_NQR_line_MHz": 7.77}, "Ge3": {"Vzz_1e21_V_per_m2": 11.3, "asymmetry": 0.17, "isotope": "73Ge", "quadrupole_coupling_size_MHz": 53.7, "highest_NQR_line_MHz": 8.92}}}, "structure": {"cell": {"a": 11.296, "b": 4.462, "c": 15.265, "beta": 112.96}, "sites": [["La", "4i", 0.0863, 0, 0.3987], ["La", "4i", 0.1009, 0, 0.9243], ["La", "4i", 0.2664, 0, 0.2243], ["Pt", "4i", 0.2135, 0, 0.6318], ["Ge", "4i", 0.3836, 0, 0.4451], ["Ge", "4i", 0.3893, 0, 0.9257], ["Ge", "4i", 0.4429, 0, 0.7722]], "relaxed_in": "r²SCAN", "starting_structure": "a guess, made by putting other elements into a known structure and scaling its cell"}, "ground_state": {"method": "r²SCAN", "program": "dft", "energy_above_hull_meV_per_atom": 14, "magnetic_order": "ferromagnetic", "kind_of_order_is_decided_in_this_method": false}, "notes_on_the_results": {"notes": ["By Löwdin's projections in the DFT code, Pt's d orbitals hold 8.98 electrons, and dxy + dx²−y² − (dxz + dyz)/2 − dz² is −0.08, with z along the axis of Vzz. These counts move charge from anions to cations, so they compare only between sites with like neighbours, and to about 0.03 electron. A positive imbalance makes Vzz more positive, but uneven p orbitals, which aren't counted, often outweigh it.", "The gradient at Pt is what is left of large parts that cancel.", "At La1, La2, La3, Ge1, Ge2 and Ge3, a coarser mesh of k-points may change the gradient by up to a quarter, or by 0.04 × 10²¹ V/m² where it is small.", "The remaining notes are on the crystal's structure and ground state.", "The crystal's relaxation moved far from the starting structure.", "The magnetic order is undecided, since the lowest states are too close to rank with confidence."]}, "run_times": {"this_property": ["r²SCAN single point with electric field gradients (14 atoms, 576 k-points, spin-polarised): 3.7 min on 16 vCPUs (Intel Xeon).", "r²SCAN single point with electric field gradients on a coarser k-mesh as a check (14 atoms, 288 k-points, spin-polarised): 6.3 min on 16 vCPUs (Intel Xeon).", "r²SCAN single point (14 atoms, 384 k-points, spin-polarised): 83 s on 16 vCPUs (AMD EPYC).", "Together these used 3.0 vCPU-hours."]}}